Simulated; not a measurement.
{"formula": "SrNi2Fe(PO4)3", "space_group": "Imma", "property": "band gap and magnetic moments under pressure", "method": {"name": "r²SCAN+U (U = 2.4 eV on Ni and 2.5 eV on Fe), from cells of slightly less and more volume with the shape and atoms relaxed, at 0 K", "program": "dft", "known_error": "In our tests of r²SCAN on nine mostly stiff crystals without moments, the gap's dE/d ln V was on average 1.0 eV from the measured one and its dE/dP 7 meV per GPa, though a soft crystal's error per GPa can be many times that, and those tests say nothing of a magnet's slopes."}, "notes": ["The remaining notes are on the crystal's structure and ground state.", "In our tests on oxides, the gap in r²SCAN with a U missed measured ones by 0.5 eV on average, and was about as often too wide as too narrow.", "r²SCAN+U can choose the wrong magnetic order, or give one to a crystal that really has none."], "caution": "Some of these results are doubtful; see the notes after them.", "values": {"gap_slope_with_pressure_meV_per_GPa": null, "gap_slope_with_log_volume_eV": null, "least_direct_gap_slope_with_log_volume_eV": null, "log_moment_slope_with_log_volume": 0.04, "hydrostatic_bulk_modulus_GPa": 121}, "structure": {"cell": {"a": 10.401, "b": 13.163, "c": 6.519}, "sites": [["Sr", "4e", 0, 0.25, 0.4086], ["Ni", "8g", 0.25, 0.6335, 0.25], ["Fe", "4a", 0, 0, 0], ["P", "4e", 0, 0.25, 0.9135], ["P", "8g", 0.25, 0.0714, 0.25], ["O", "8h", 0, 0.1558, 0.0505], ["O", "8i", 0.118, 0.25, 0.7682], ["O", "16j", 0.1383, 0.0066, 0.7935], ["O", "16j", 0.2112, 0.1356, 0.4339]], "relaxed_in": "r²SCAN+U (U = 2.4 eV on Ni and 2.5 eV on Fe)", "starting_structure": "a calculated one from the Materials Project"}, "ground_state": {"method": "r²SCAN+U", "program": "dft", "energy_above_hull_meV_per_atom": 0, "band_gap_eV": 2.42, "magnetic_order": "antiferromagnetic"}, "notes_on_the_results": {"notes": ["With 2% less and more volume (steps of 0.02 in ln V), and the shape and atoms relaxed, in the same magnetic order, the pressure changes by +2.53 and −2.30 GPa, which is a bulk modulus of 121 GPa. Each 1% of volume changes a by 0.29%, b by 0.34% and c by 0.38%.", "The r²SCAN+U gap changes by +18 meV when squeezed and by −30 meV when stretched. Those make no single slope. The squeezed side alone gives a dE/d ln V of −0.91 eV and the stretched side −1.50, and neither counts as a result.", "The least direct gap changes by +18 meV when squeezed and by −30 meV when stretched. Those make no single slope. The squeezed side alone gives a dE/d ln V of −0.91 eV and the stretched side −1.50, and neither counts as a result.", "The integral of the spin density's size, which is 0.46 μB per atom, changes by −0.08% when squeezed and by +0.07% when stretched, so d ln m/d ln V is 0.04."]}, "run_times": {"this_property": ["r²SCAN+U relaxation in a fixed cell, 6 runs (76 atoms, 54 k-points, spin-polarised): from 2.5 min (2 steps) to 5.9 min (5 steps) on 16 vCPUs (AMD EPYC), summing to 23 min.", "r²SCAN+U single point with band energies, 3 runs (76 atoms, 54 k-points, bands at 20 k-points, spin-polarised): 75 to 94 s each on 16 vCPUs (AMD EPYC), summing to 4.3 min.", "Together these used 7.2 vCPU-hours."]}}